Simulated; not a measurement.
{"formula": "TaFeOsAl", "space_group": "F-43m", "property": "relaxed structure and formation energy", "method": {"name": "r²SCAN", "program": "dft", "known_error": "On alloys and other crystals with few anions or none in our tests, it missed measured formation enthalpies by 0.05 eV per atom and volumes by 1.5% on average. Its competing phases and elements may have used any of our builds. Put on one zero, their energies agreed within 0.13 meV per atom in nine of ten, but about one magnetic run in fifty ended in another state."}, "notes": ["A learned potential took the relaxation's first steps, and DFT finished it. No distortion of lower symmetry was looked for, except any that an order of spins or orbitals brings, so the crystal may be unstable against one.", "The values with spin–orbit coupling rest on a further run, with no atom moved. All the others leave it out.", "The hull is built from a list of measured and predicted phases of these elements, in the same method. Most of those were relaxed by a learned potential and then loosely by DFT, which in a few left the potential's cell as it was.", "In our tests the cohesive energies of 22 transition metals missed by 0.4 eV per atom on average, and a compound carries its elements' errors in proportion.", "Our list of phases has no other structure of this formula, so none was compared.", "r²SCAN puts the magnetic metals Cr, Fe and Co too low in energy beside many of their compounds, so one that has been made can seem unstable, most of all where that element is among its competing phases. In our tests, the formation energies of CoSb, Co₂P, Zr₂Co, HfCo₂, FeGe, FeSi and Cr₃Si lay about 0.1 to 0.2 eV per atom above measured ones, but those of Pt's alloys with Cr or Fe (CrPt₃, FePt, FePt₃ and Fe₃Pt) lay about as far below.", "In an intermetallic compound, boride, carbide or silicide of a transition metal, the gap in r²SCAN can be too wide as well as too narrow."], "caution": "Some of these results are doubtful; see the notes after them.", "values": {"formation_energy_eV_per_atom": -0.464, "energy_above_hull_meV_per_atom": 7, "cohesive_energy_eV_per_atom": 6.55, "band_gap_eV": 0.43, "gap_is_direct": false, "least_direct_gap_eV": 0.82, "density_g_per_cm3": 13.58, "volume_Å3_per_atom": 13.88, "magnetic_order": "none", "formation_energy_with_spin_orbit_eV_per_atom": -0.464, "band_gap_with_spin_orbit_eV": 0.43, "least_direct_gap_with_spin_orbit_eV": 0.77, "dimensions_of_bonding": 3, "is_polar": false, "nearest_neighbours_Å": {"Fe–Al": 2.62, "Ta–Fe": 2.62, "Ta–Os": 2.62}, "neighbours": {"Ta": "4 Fe at 2.62 Å, 4 Os at 2.62 Å and 6 Al at 3.03 Å", "Fe": "4 Al at 2.62 Å, 4 Ta at 2.62 Å and 6 Os at 3.03 Å", "Os": "4 Ta at 2.62 Å, 4 Al at 2.62 Å and 6 Fe at 3.03 Å", "Al": "4 Fe at 2.62 Å, 4 Os at 2.62 Å and 6 Ta at 3.03 Å"}, "lowest_mixture_of_other_formulas": [{"formula": "Fe2TaAl", "space_group": "Fm-3m", "share_of_atoms": 0.5, "formation_energy_eV_per_atom": -0.289, "structure_is_from": "the Materials Project"}, {"formula": "Os2TaAl", "space_group": "Fm-3m", "share_of_atoms": 0.5, "formation_energy_eV_per_atom": -0.652, "structure_is_from": "the Materials Project"}], "energy_above_that_mixture_meV_per_atom": 7}, "structure": {"cell": {"a": 6.056}, "sites": [["Ta", "4a", 0, 0, 0], ["Fe", "4c", 0.25, 0.25, 0.25], ["Os", "4d", 0.75, 0.75, 0.75], ["Al", "4b", 0.5, 0.5, 0.5]], "relaxed_in": "r²SCAN", "before_relaxation": {"source": "a calculated one from the Open Quantum Materials Database", "space_group": "F-43m", "cell": {"a": 6.087}, "sites": [["Ta", "4a", 0, 0, 0], ["Fe", "4c", 0.25, 0.25, 0.25], ["Os", "4d", 0.75, 0.75, 0.75], ["Al", "4b", 0.5, 0.5, 0.5]]}}, "notes_on_the_results": {"notes": ["With a gap as narrow as this crystal's, r²SCAN can put the wrong valley lowest, as it does in Ge.", "The formation energy is relative to bcc Ta, ferromagnetic bcc Fe, hcp Os and fcc Al.", "No moments survive from a start with parallel spins.", "The band gap is indirect, from Γ to X. The least direct gap lies at Γ."]}, "run_times": {"relaxation_and_ground_state": ["The learned potential PET-OMat, first guess at the structure, which DFT may not use (4 atoms): 9 s on 4 vCPUs (AMD EPYC).", "r²SCAN single point, 4 runs (4 atoms): from 4 s (6×6×6 k-mesh, spin-polarised) to 6 s (864 k-points) on 4 vCPUs, summing to 19 s.", "r²SCAN relaxation (4 atoms, 7×7×7 k-mesh, 4 steps): 8 s on 4 vCPUs (Intel Xeon).", "r²SCAN single point with band energies, 2 runs (4 atoms, 432 k-points): 5 s (bands at 6 k-points) and 6 s (bands at 84 k-points) on 4 vCPUs.", "r²SCAN+SOC single point with band energies (4 atoms, 6×6×6 k-mesh, bands at 8 k-points): 7 s on 4 vCPUs (Intel Xeon).", "Together these used 3.6 vCPU-minutes."]}}